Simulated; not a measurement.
{"formula": "Rb4KHg3F12", "space_group": "Im-3m", "property": "Bader charges", "method": {"name": "r²SCAN, with Bader's analysis of the density", "program": "our DFT code", "known_error": "In our tests on over 100 crystals, our DFT code's and VASP's mean charges of an element differed by 0.01 e in the median, and by about 0.3 e at most, in perchlorates, where our DFT code's match a calculation with all the electrons."}, "notes": ["A Bader charge is not an oxidation state: in a salt it's usually smaller, and in an alloy it also counts how the atoms share the space.", "Our own script averages the atoms' charges, and gives any maximum of the density on a bond between two like atoms of a non-metal or metalloid to those atoms.", "Electrons between the atoms, as in an electride, count as an atom's unless the density has a maximum there.", "The values leave out spin–orbit coupling.", "The remaining notes are on the crystal's structure and ground state.", "Without a U, r²SCAN can turn an insulating oxide or halide with moments into a metal.", "r²SCAN can give a metal moments that are too large, or that the real one lacks, and can choose the wrong order."], "caution": "The crystal's structure or ground state is in some doubt; see the notes after the results.", "structure": {"cell": {"a": 9.161}, "sites": [["Rb", "8c", 0.25, 0.25, 0.25], ["K", "2a", 0, 0, 0], ["Hg", "6b", 0, 0.5, 0.5], ["F", "12d", 0.25, 0, 0.5], ["F", "12e", 0.2686, 0, 0]], "relaxed_in": "r²SCAN", "starting_structure": "a calculated one from the Alexandria database"}, "values": {"mean_charges_e": {"Rb": 0.92, "K": 0.88, "Hg": 1.4, "F": -0.73}, "mean_basin_volumes_Å3": {"Rb": 28.4, "K": 17.1, "Hg": 16.8, "F": 16.9}}, "ground_state": {"method": "r²SCAN", "program": "our DFT code", "energy_above_hull_meV_per_atom": 1, "magnetic_order": "ferromagnetic", "kind_of_order_is_decided_in_this_method": false}, "notes_on_the_results": {"notes": ["The remaining notes are on the crystal's structure and ground state.", "The ground state's Fermi level lies about 0.2 eV below a gap of about 2.6 eV, with 1 hole between them for every 20 atoms. A functional without exact exchange, or a high symmetry, can spread out a carrier that the real crystal traps."]}, "run_times": {"this_property": ["Our DFT code, r²SCAN single point with Bader charges (20 atoms, 7×7×7 k-mesh, spin-polarised): 28 s on 16 vCPUs (Intel Xeon)."]}}